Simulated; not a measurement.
{"formula": "Nb3Fe8Ir", "space_group": "R3m", "property": "relaxed structure and formation energy", "method": {"name": "r²SCAN", "program": "dft", "known_error": "On magnetic metals in our tests, it missed measured formation enthalpies by 0.08 eV per atom and volumes by 2% on average. Its competing phases and elements may have used any of our builds. Put on one zero, their energies agreed within 0.13 meV per atom in nine of ten, but about one magnetic run in fifty ended in another state."}, "notes": ["A learned potential took the relaxation's first steps, and DFT finished it. No distortion of lower symmetry was looked for, except any that an order of spins or orbitals brings, so the crystal may be unstable against one.", "The values with spin–orbit coupling rest on a further run, with no atom moved and the spins started along c. All the others leave it out.", "The hull is built from a list of measured and predicted phases of these elements, in the same method. Most of those were relaxed by a learned potential and then loosely by DFT, which in a few left the potential's cell as it was.", "In our tests the cohesive energies of 22 transition metals missed by 0.4 eV per atom on average, and a compound carries its elements' errors in proportion.", "The states at the Fermi level are averaged over about 0.1 eV.", "A label such as Nb1 counts that element's sites, in the structure's order.", "The formation energy is relative to bcc Nb, ferromagnetic bcc Fe and fcc Ir.", "Our list of phases has no other structure of this formula, so none was compared.", "r²SCAN puts the magnetic metals Cr, Fe and Co too low in energy beside many of their compounds, so one that has been made can seem unstable, most of all where that element is among its competing phases. In our tests, the formation energies of CoSb, Co₂P, Zr₂Co, HfCo₂, FeGe, FeSi and Cr₃Si lay about 0.1 to 0.2 eV per atom above measured ones, but those of Pt's alloys with Cr or Fe (CrPt₃, FePt, FePt₃ and Fe₃Pt) lay about as far below.", "r²SCAN can give a metal moments that are too large, or that the real one lacks, and can choose the wrong order."], "structure": {"cell": {"a": 4.824, "c": 23.741}, "sites": [["Nb", "3a", 0, 0, 0], ["Nb", "3a", 0, 0, 0.128], ["Nb", "3a", 0, 0, 0.5092], ["Fe", "3a", 0, 0, 0.3164], ["Fe", "3a", 0, 0, 0.8161], ["Fe", "9b", 0.166, 0.834, 0.3997], ["Fe", "9b", 0.1671, 0.8329, 0.8999], ["Ir", "3a", 0, 0, 0.6306]], "relaxed_in": "r²SCAN", "before_relaxation": {"source": "a calculated one from the Open Quantum Materials Database", "space_group": "R3m", "cell": {"a": 4.774, "c": 23.322}, "sites": [["Nb", "3a", 0, 0, 0], ["Nb", "3a", 0, 0, 0.1279], ["Nb", "3a", 0, 0, 0.5102], ["Fe", "3a", 0, 0, 0.3168], ["Fe", "3a", 0, 0, 0.8165], ["Fe", "9b", 0.166, 0.834, 0.4004], ["Fe", "9b", 0.1677, 0.8323, 0.8996], ["Ir", "3a", 0, 0, 0.632]]}}, "values": {"formation_energy_eV_per_atom": -0.079, "energy_above_hull_meV_per_atom": 83, "cohesive_energy_eV_per_atom": 5.39, "band_gap_eV": 0.0, "states_at_fermi_level_per_eV_per_atom": 0.92, "unenhanced_sommerfeld_coefficient_mJ_per_K2_per_mol_of_atoms": 2.17, "density_g_per_cm3": 9.55, "volume_Å3_per_atom": 13.29, "magnetic_order": "ferrimagnetic", "kind_of_order_is_decided_in_this_method": true, "net_moment_μB_per_formula_unit": 18.03, "formation_energy_with_spin_orbit_eV_per_atom": -0.081, "band_gap_with_spin_orbit_eV": 0.0, "states_at_fermi_level_with_spin_orbit_per_eV_per_atom": 0.96, "dimensions_of_bonding": 3, "is_polar": true, "nearest_neighbours_Å": {"Fe–Fe": 2.4, "Nb–Fe": 2.76, "Fe–Ir": 2.8}, "neighbours": {"Nb1": "12 Fe (3 at 2.76, 3 at 2.81 and 6 at 2.88 Å), 3 Ir at 2.91 Å and 1 Nb at 3.04 Å", "Nb2": "12 Fe (6 at 2.82, 3 at 2.83 and 3 at 2.86 Å) and 4 Nb (3 at 3.01 and 1 at 3.04 Å)", "Nb3": "12 Fe (6 at 2.77, 3 at 2.86 and 3 at 2.95 Å), 1 Ir at 2.88 Å and 3 Nb at 3.01 Å", "Fe1": "6 Fe (3 at 2.41 and 3 at 2.42 Å), 3 Nb at 2.81 Å and 3 Ir at 2.82 Å [icosahedron]", "Fe2": "6 Fe (3 at 2.42 and 3 at 2.43 Å) and 6 Nb (3 at 2.83 and 3 at 2.86 Å) [icosahedron]", "Fe3": "6 Fe (2 at 2.40, 1 at 2.41 and 3 at 2.42 Å), 1 Ir at 2.80 Å and 5 Nb (2 at 2.82, 2 at 2.88 and 1 at 2.95 Å) [icosahedron]", "Fe4": "6 Fe (2 at 2.41, 3 at 2.42 and 1 at 2.43 Å), 4 Nb (1 at 2.76, 2 at 2.77 and 1 at 2.86 Å) and 2 Ir at 2.85 Å [icosahedron]", "Ir": "12 Fe (3 at 2.80, 3 at 2.82 and 6 at 2.85 Å) and 4 Nb (1 at 2.88 and 3 at 2.91 Å)"}, "lowest_mixture_of_other_formulas": [{"formula": "Fe", "share_of_atoms": 0.667}, {"formula": "Nb3Ir", "space_group": "Pm-3n", "share_of_atoms": 0.333, "formation_energy_eV_per_atom": -0.487, "structure_is_from": "the Materials Project"}], "energy_above_that_mixture_meV_per_atom": 83}, "notes_on_the_results": {"notes": ["The relaxed crystal is itself among the listed phases, one from OQMD."]}, "run_times": {"relaxation_and_ground_state": ["The learned potential PET-OMat, first guess at the structure, which DFT may not use (12 atoms): 11 s on 4 vCPUs (AMD EPYC).", "r²SCAN single point (12 atoms, 64 k-points, spin-polarised): 41 s on 4 vCPUs (AMD EPYC).", "r²SCAN relaxation, 4 runs (spin-polarised): from 31 s (12 atoms, 256 k-points, 7 steps) to 65 s (24 atoms, 120 k-points, 6 steps) on 16 vCPUs (AMD EPYC), summing to 3.3 min.", "r²SCAN single point, 10 runs (12 atoms, 256 k-points, light settings): from 17 s to 91 s (spin-polarised) on 4 vCPUs (AMD EPYC), summing to 6.7 min.", "r²SCAN single point, 14 runs (spin-polarised): from 19 s (24 atoms, 128 k-points, light settings) to 76 s (24 atoms, 294 k-points) on 16 vCPUs (AMD EPYC), summing to 7.9 min.", "r²SCAN single point with band energies (12 atoms, 784 k-points, bands at 154 k-points, spin-polarised): 46 s on 16 vCPUs (AMD EPYC).", "r²SCAN single point with density of states (12 atoms, 108 k-points, 864-point k-mesh for the density of states, spin-polarised): 28 s on 16 vCPUs (AMD EPYC).", "r²SCAN+SOC single point with density of states (12 atoms, 108 k-points, 864-point k-mesh for the density of states): 53 s on 16 vCPUs (AMD EPYC).", "Together these used 4.0 vCPU-hours."]}}